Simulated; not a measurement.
{"material": "amorphous Si₅₃B₂₅Sr₂₂ oxynitride with 42% N", "nominal_atomic_percent": {"B": 10.56, "N": 24.26, "O": 33.5, "Si": 22.38, "Sr": 9.29}, "how_its_cells_were_made": "The learned potential PET-MAD-S 1.6 cooled 6 melts of about 102 atoms (starting temperature 3900 to 4400 K) at 110 to 120 K/ps, with its pressure corrected to DFT's, to 45% of their starting temperature, and then to 300 K in a few ps. VASP, in r²SCAN+rVV10 without spin, then relaxed each glass's atoms and volume at 0 K. Springs kept the hot anions from pairing. So fast a quench leaves more disorder than a real glass has, and the composition may really crystallise or unmix.", "caution": "Some of these results are doubtful; see the notes after them.", "cell": "Number 5 of 6. One cell's values scatter about the glass's.", "atoms_in_the_cell": {"B": 10, "N": 24, "O": 34, "Si": 23, "Sr": 9}, "structure": {"method": "A learned potential's quench, last relaxed in r²SCAN+rVV10 by our DFT code.", "cubic_cell_side_angstrom": 10.897, "positions_angstrom": {"B": [[0.53, 9.02, 5.18], [9.33, 9.47, 4.43], [6.33, 9.07, 7.84], [4.4, 8.48, 0.85], [6.32, 8.89, 10.4], [2.97, 1.24, 3.49], [4.08, 2.26, 8.16], [4.76, 7.03, 3.41], [8.94, 6.77, 2.4], [1.07, 5.3, 4.12]], "N": [[1.48, 6.05, 5.23], [7.14, 9.88, 0.24], [7.64, 7.34, 2.51], [7.17, 5.41, 0.2], [1.39, 4.6, 9.1], [10.09, 8.62, 5.25], [2.63, 0.6, 2.36], [5.65, 7.8, 0.28], [5.02, 1.54, 7.39], [5.28, 6.15, 2.38], [7.81, 6.63, 5.35], [5.52, 9.55, 6.7], [3.24, 8.14, 6.09], [8.28, 1.4, 4.67], [5.88, 9.07, 9.11], [5.53, 7.89, 4.28], [7.57, 5.58, 8.06], [0.16, 6.68, 0.04], [2.68, 1.82, 8.67], [5.07, 1.13, 0.63], [9.18, 5.33, 2.16], [8.99, 0.57, 9.45], [4.64, 9.72, 1.51], [7.88, 9.48, 4.39]], "O": [[3.4, 10.87, 5.84], [8.64, 3.0, 0.73], [2.67, 10.79, 10.73], [3.02, 2.21, 4.29], [0.03, 1.64, 5.21], [0.71, 10.89, 9.12], [5.45, 6.88, 6.82], [0.67, 3.97, 4.29], [10.6, 7.93, 8.54], [4.1, 3.79, 1.9], [9.04, 0.4, 1.25], [8.53, 7.35, 10.05], [6.79, 0.35, 2.6], [7.51, 8.32, 7.46], [1.49, 3.27, 6.72], [9.79, 3.87, 6.23], [1.45, 8.63, 4.19], [10.17, 7.38, 2.35], [1.06, 9.7, 6.29], [6.78, 3.9, 2.27], [3.17, 8.03, 0.51], [10.1, 10.49, 3.74], [0.29, 4.41, 0.76], [2.86, 9.85, 8.24], [3.41, 6.96, 3.62], [4.27, 3.61, 8.41], [0.06, 1.73, 0.2], [9.51, 4.88, 9.62], [1.11, 5.66, 2.77], [5.77, 0.54, 4.92], [10.24, 2.09, 2.75], [10.84, 2.36, 8.55], [5.38, 4.29, 4.35], [9.93, 9.28, 10.83]], "Si": [[7.17, 0.21, 4.16], [3.72, 0.23, 1.09], [9.82, 1.16, 4.1], [9.69, 1.85, 1.24], [10.11, 7.83, 10.06], [7.14, 6.76, 6.91], [10.8, 5.87, 1.63], [4.98, 0.27, 6.32], [4.96, 8.17, 5.88], [8.68, 10.44, 10.8], [2.34, 0.22, 9.18], [0.25, 3.18, 5.67], [1.47, 3.1, 8.38], [6.05, 10.77, 1.26], [5.24, 4.48, 2.77], [0.23, 5.09, 10.15], [6.47, 6.75, 1.31], [2.66, 9.68, 6.61], [7.28, 7.83, 4.18], [2.38, 7.38, 4.79], [8.02, 4.39, 1.32], [10.56, 1.13, 9.59], [8.1, 5.84, 9.63]], "Sr": [[7.82, 4.09, 4.55], [3.85, 7.49, 9.14], [1.19, 9.09, 1.7], [1.8, 3.16, 2.11], [5.12, 3.37, 10.68], [8.42, 2.97, 8.05], [10.24, 6.36, 6.67], [3.81, 3.9, 5.97], [9.58, 9.82, 7.43]]}}, "density": {"method": "The volume that VASP's r²SCAN+rVV10 gave after the learned potential's quench.", "known_error": "It was 4% from the measured density (root mean square) in 45 oxide glasses and dense films.", "g_per_cm3": 3.11}, "thermal_conductivity": {"method": "Calculated by the harmonic theory of Allen and Feldman, in r²SCAN+rVV10 without spin, by our plane-wave PAW DFT code. That relaxed the cell's atoms again at its volume, to 0.003 eV/Å, and found its force constants by perturbation theory, at 500 eV and Γ. They were interpolated to 4×4×4 wavevectors, with the long-ranged forces of the Born charges. A mode's diffusivity sums its couplings to the others by the heat flux, and we gave that sum's delta function a Gaussian's standard deviation of 1.6 meV, which is four spacings of the lower half of the modes. The modes have Bose–Einstein statistics, and the structure is frozen at every temperature. Anharmonicity, the long free paths of sound waves, any electrons' heat and a film's interfaces are left out.", "known_error": "It usually reads low, and it failed its check on films. For about 55 bulk oxide glasses at room temperature, it gave a median 0.8 of the measured value, and 0.65 to 1.1 for eight in ten. About a quarter of those were measured as diffusivities, which we multiplied by our own heat capacities. For 19 oxide and nitride films the median was 0.8 too, but that range was 0.5 to 1.6, and it predicted the changes between one laboratory's films no better than assuming none. In–Zn and In–Ga–Zn oxides read 0.45 to 0.75, and no oxide of Hf or Zr could be checked. Other temperatures are nearly unchecked, and the cold values can be much lower still, as Si₃N₄'s was at 100 K.", "at_300_k_w_per_m_k": 0.731, "along_x_y_and_z_at_300_k_w_per_m_k": [0.755, 0.628, 0.81], "by_temperature_w_per_m_k": {"100 K": 0.353, "150 K": 0.494, "200 K": 0.596, "250 K": 0.672, "300 K": 0.731, "400 K": 0.813, "500 K": 0.864, "600 K": 0.897}}, "dielectric_response": {"method": "Perturbation theory in r²SCAN+rVV10 by our DFT code, on a shifted 2×2×2 mesh, with the ions' part from the harmonic modes at Γ. One soft mode can dominate that part in a cell.", "known_error": "These weren't themselves checked against measurements. In 356 oxide cells both constants were a median 2% above those of a method in VASP, whose static constant erred by about 25% against measured oxides. That one was 1.6 to 1.8 times too high for five of nine films with much La or Zr, and only 0.4 to 0.6 of the four highest measured constants, those of Nb₂O₅, SrTa₂O₆, LaLuO₃ and a bismuth borate.", "electronic_dielectric_constant": 3.07, "static_dielectric_constant": 8.81, "mean_born_charges_e": {"B": 1.94, "N": -2.13, "O": -1.85, "Si": 3.13, "Sr": 2.5}}, "notes_on_the_results": {"caution": ["In this cell, as last relaxed in r²SCAN+rVV10 by our DFT code, boron has only two neighbours within 2 Å at 1 of 10 sites. The learned potential's fast quench often leaves such atoms, which a real glass needn't have. In r²SCAN+rVV10, cells with them typically have a harmonic mode at 1,800 to 2,100 cm⁻¹, which cells without them lack."]}, "run_times": ["r²SCAN+rVV10 relaxation, perturbation theory with a field and Allen–Feldman sums in our DFT code (100 atoms): 437 s on 16 vCPUs (AMD EPYC)."]}